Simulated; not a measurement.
{"series": "Guests in place of Si at the coincidence interface of Si-terminated CoSi2(111) with two sheets of graphene", "what_changes": "the guest", "about": "These values are gathered from the members' own records, and the series may have further members that aren't given here. A pair of members is compared in the methods that have both. The methods disagree on it if two put it in opposite orders, each by more than any stated margin, and it's otherwise too close to tell if one is within that margin. Signs are counted likewise. A percentage is null where the mean size is within the margin. Agreement between methods doesn't show that they're right.", "quantities": [{"quantity": "segregation energy, in eV: the guest's lowest form at the interface less its lowest in the bulk, so negative where it's bound", "methods_and_checks": [{"for": ["B in place of Si", "C in place of Si", "Mg in place of Si", "Al in place of Si", "P in place of Si", "S in place of Si", "Ti in place of Si", "Co in place of Si", "As in place of Si", "Mo in place of Si", "Ru in place of Si", "Sb in place of Si", "Ta in place of Si", "W in place of Si"], "about": "r²SCAN+rVV10 relaxations, from a learned potential's search, with the other methods as single points on those structures, scaled to their own lattices. They're at 0 K, with one guest in a small periodic cell. A guest is kept to its named sort of site, in the bulk too, though it may prefer another. In our tests on 6 cases at interfaces, twice the area moved the lowest segregation energy by 0.04 eV on average (8% of the mean size, and at most 0.11 eV), and the change in the work of separation by 0.07 eV on average (8% of the mean size, and at most 0.18 eV). Harder searches on other potentials found a form over 0.05 eV lower, in the bulk or at the interface, in none of 20 random cases, and on the faces in 4 of 20. None of those tests had a compound wire or SiO2. Too few measurements could be compared to pass or fail our segregation energies at interfaces. Against the only one, a loosely measured enthalpy at Al's interface with Al₂O₃, r²SCAN bound the guest too weakly, by 57% of the measured size."}, {"for": ["Cl in place of Si"], "about": "r²SCAN+rVV10 relaxations, from a learned potential's search, with the other methods as single points on those structures, scaled to their own lattices. They're at 0 K, with one guest in a small periodic cell. A guest is kept to its named sort of site, in the bulk too, though it may prefer another. In our tests on 6 cases at interfaces, twice the area moved the lowest segregation energy by 0.04 eV on average (8% of the mean size, and at most 0.11 eV), and the change in the work of separation by 0.07 eV on average (8% of the mean size, and at most 0.18 eV). Harder searches on other potentials found a form over 0.05 eV lower, in the bulk or at the interface, in none of 20 random cases, and on the faces in 4 of 20. None of those tests had a compound wire or SiO2. The perfect crystal's energy, from which a segregation energy counts, is corrected to a cell of 324 sites, by r²SCAN's change there, in every method. Too few measurements could be compared to pass or fail our segregation energies at interfaces. Against the only one, a loosely measured enthalpy at Al's interface with Al₂O₃, r²SCAN bound the guest too weakly, by 57% of the measured size."}], "members": [{"member": "B in place of Si", "r²SCAN+rVV10": -0.65, "rev-vdW-DF2": -0.51, "RPBE+D4": -0.5}, {"member": "C in place of Si", "r²SCAN+rVV10": -0.78, "rev-vdW-DF2": -0.56, "RPBE+D4": -0.91}, {"member": "Mg in place of Si", "r²SCAN+rVV10": -1.33, "rev-vdW-DF2": -1.0, "RPBE+D4": -1.96}, {"member": "Al in place of Si", "r²SCAN+rVV10": -0.04, "rev-vdW-DF2": -0.03, "RPBE+D4": -0.07}, {"member": "P in place of Si", "r²SCAN+rVV10": -0.83, "rev-vdW-DF2": -0.74, "RPBE+D4": -0.81}, {"member": "S in place of Si", "r²SCAN+rVV10": -1.93, "rev-vdW-DF2": -1.71, "RPBE+D4": -1.97}, {"member": "Cl in place of Si", "r²SCAN+rVV10": -3.33, "rev-vdW-DF2": -2.85, "RPBE+D4": -3.54}, {"member": "Ti in place of Si", "r²SCAN+rVV10": -0.21, "rev-vdW-DF2": -0.16, "RPBE+D4": -0.22}, {"member": "Co in place of Si", "r²SCAN+rVV10": -0.92, "rev-vdW-DF2": -0.85, "RPBE+D4": -1.42}, {"member": "As in place of Si", "r²SCAN+rVV10": -1.38, "rev-vdW-DF2": -1.3, "RPBE+D4": -1.45}, {"member": "Mo in place of Si", "r²SCAN+rVV10": -0.25, "rev-vdW-DF2": -0.23, "RPBE+D4": -0.29}, {"member": "Ru in place of Si", "r²SCAN+rVV10": -0.67, "rev-vdW-DF2": -0.44, "RPBE+D4": -0.93}, {"member": "Sb in place of Si", "r²SCAN+rVV10": -2.13, "rev-vdW-DF2": -2.05, "RPBE+D4": -2.33}, {"member": "Ta in place of Si", "r²SCAN+rVV10": -0.29, "rev-vdW-DF2": -0.22, "RPBE+D4": -0.45}, {"member": "W in place of Si", "r²SCAN+rVV10": -0.26, "rev-vdW-DF2": -0.2, "RPBE+D4": -0.25}], "agreement": {"margin": 0.05, "all methods": {"on_each_member's_sign": {"agree": 14, "disagree": 0, "too_close_to_tell": 1}, "on_each_pair's_order": {"agree": 91, "disagree": 4, "too_close_to_tell": 10}}, "rev-vdW-DF2 against r²SCAN+rVV10": {"on_each_member's_sign": {"agree": 14, "disagree": 0, "too_close_to_tell": 1}, "on_each_pair's_order": {"agree": 96, "disagree": 0, "too_close_to_tell": 9}, "mean_difference": 0.143, "mean_absolute_difference_as_percent_of_the_mean_size": 14.3, "mean_absolute_difference_in_changes_between_members_as_percent_of_their_mean_size": 14.2}, "RPBE+D4 against r²SCAN+rVV10": {"on_each_member's_sign": {"agree": 14, "disagree": 0, "too_close_to_tell": 1}, "on_each_pair's_order": {"agree": 92, "disagree": 1, "too_close_to_tell": 12}, "mean_difference": -0.14, "mean_absolute_difference_as_percent_of_the_mean_size": 16.4, "mean_absolute_difference_in_changes_between_members_as_percent_of_their_mean_size": 22.6}}}, {"quantity": "change in the ideal work of separation, in eV for each guest, when the interface is parted into two free faces, with the guest on the face of the wire", "methods_and_checks": ["r²SCAN+rVV10 relaxations, from a learned potential's search, with the other methods as single points on those structures, scaled to their own lattices. They're at 0 K, with one guest in a small periodic cell. A guest is kept to its named sort of site, in the bulk too, though it may prefer another. In our tests on 6 cases at interfaces, twice the area moved the lowest segregation energy by 0.04 eV on average (8% of the mean size, and at most 0.11 eV), and the change in the work of separation by 0.07 eV on average (8% of the mean size, and at most 0.18 eV). Harder searches on other potentials found a form over 0.05 eV lower, in the bulk or at the interface, in none of 20 random cases, and on the faces in 4 of 20. None of those tests had a compound wire or SiO2. This sort missed its lab check, of the sign of a guest's effect on adhesion. With the guest in the lowest form that counted on either face, r²SCAN (in some cases r²SCAN+rVV10) had the right sign in 12 of 13 cases where it lowers a measured adhesion, and in 6 of 11 where it raises one (3 of 11 before we found values on oxides' faces unsound, and stopped counting them). With the guest kept on the wire's face those were 9 of 13 and 9 of 11. Most of the measurements are loose, and a bare face can be far more reactive than a real one."], "members": [{"member": "C in place of Si", "r²SCAN+rVV10": 0.06, "rev-vdW-DF2": 0.03, "RPBE+D4": -0.01}, {"member": "Mg in place of Si", "r²SCAN+rVV10": 0.21, "rev-vdW-DF2": 0.12, "RPBE+D4": 0.17}, {"member": "Al in place of Si", "r²SCAN+rVV10": 0.0, "rev-vdW-DF2": 0.0, "RPBE+D4": 0.01}, {"member": "P in place of Si", "r²SCAN+rVV10": 0.02, "rev-vdW-DF2": 0.01, "RPBE+D4": 0.02}, {"member": "S in place of Si", "r²SCAN+rVV10": 0.0, "rev-vdW-DF2": 0.0, "RPBE+D4": 0.0}, {"member": "Cl in place of Si", "r²SCAN+rVV10": -0.14, "rev-vdW-DF2": -0.12, "RPBE+D4": -0.18}, {"member": "Ti in place of Si", "r²SCAN+rVV10": 0.01, "rev-vdW-DF2": 0.01, "RPBE+D4": 0.03}, {"member": "Co in place of Si", "r²SCAN+rVV10": -0.03, "rev-vdW-DF2": -0.05, "RPBE+D4": -0.05}, {"member": "As in place of Si", "r²SCAN+rVV10": -0.02, "rev-vdW-DF2": -0.03, "RPBE+D4": 0.05}, {"member": "Mo in place of Si", "r²SCAN+rVV10": 0.02, "rev-vdW-DF2": 0.02, "RPBE+D4": 0.06}, {"member": "Ru in place of Si", "r²SCAN+rVV10": -0.03, "rev-vdW-DF2": -0.05, "RPBE+D4": -0.04}, {"member": "Sb in place of Si", "r²SCAN+rVV10": -0.17, "rev-vdW-DF2": -0.16, "RPBE+D4": -0.01}, {"member": "Ta in place of Si", "r²SCAN+rVV10": 0.03, "rev-vdW-DF2": 0.0, "RPBE+D4": 0.11}, {"member": "W in place of Si", "r²SCAN+rVV10": 0.02, "rev-vdW-DF2": -0.01, "RPBE+D4": 0.03}], "agreement": {"margin": 0.05, "all methods": {"on_each_member's_sign": {"agree": 2, "disagree": 0, "too_close_to_tell": 12}, "on_each_pair's_order": {"agree": 27, "disagree": 1, "too_close_to_tell": 63}}, "rev-vdW-DF2 against r²SCAN+rVV10": {"on_each_member's_sign": {"agree": 3, "disagree": 0, "too_close_to_tell": 11}, "on_each_pair's_order": {"agree": 38, "disagree": 0, "too_close_to_tell": 53}, "mean_difference": -0.015, "mean_absolute_difference_as_percent_of_the_mean_size": 35.5, "mean_absolute_difference_in_changes_between_members_as_percent_of_their_mean_size": 30.2}, "RPBE+D4 against r²SCAN+rVV10": {"on_each_member's_sign": {"agree": 2, "disagree": 0, "too_close_to_tell": 12}, "on_each_pair's_order": {"agree": 29, "disagree": 1, "too_close_to_tell": 61}, "mean_difference": 0.015, "mean_absolute_difference_as_percent_of_the_mean_size": 75.0, "mean_absolute_difference_in_changes_between_members_as_percent_of_their_mean_size": 71.2}}}, {"quantity": "change in the ideal work of separation, in eV for each guest, when the interface is parted into two free faces, with the guest on the face of the other material", "methods_and_checks": ["r²SCAN+rVV10 relaxations, from a learned potential's search, with the other methods as single points on those structures, scaled to their own lattices. They're at 0 K, with one guest in a small periodic cell. A guest is kept to its named sort of site, in the bulk too, though it may prefer another. In our tests on 6 cases at interfaces, twice the area moved the lowest segregation energy by 0.04 eV on average (8% of the mean size, and at most 0.11 eV), and the change in the work of separation by 0.07 eV on average (8% of the mean size, and at most 0.18 eV). Harder searches on other potentials found a form over 0.05 eV lower, in the bulk or at the interface, in none of 20 random cases, and on the faces in 4 of 20. None of those tests had a compound wire or SiO2. This sort missed its lab check, of the sign of a guest's effect on adhesion. With the guest in the lowest form that counted on either face, r²SCAN (in some cases r²SCAN+rVV10) had the right sign in 12 of 13 cases where it lowers a measured adhesion, and in 6 of 11 where it raises one (3 of 11 before we found values on oxides' faces unsound, and stopped counting them). With the guest kept on the wire's face those were 9 of 13 and 9 of 11. Most of the measurements are loose, and a bare face can be far more reactive than a real one."], "members": [{"member": "Mg in place of Si", "r²SCAN+rVV10": 2.9, "rev-vdW-DF2": 2.45, "RPBE+D4": 2.33}, {"member": "Sb in place of Si", "r²SCAN+rVV10": 4.59, "rev-vdW-DF2": 4.51, "RPBE+D4": 5.01}], "agreement": {"margin": 0.05, "all methods": {"on_each_member's_sign": {"agree": 2, "disagree": 0}, "on_each_pair's_order": {"agree": 1, "disagree": 0}}, "rev-vdW-DF2 against r²SCAN+rVV10": {"on_each_member's_sign": {"agree": 2, "disagree": 0}, "on_each_pair's_order": {"agree": 1, "disagree": 0}, "mean_difference": -0.265, "mean_absolute_difference_as_percent_of_the_mean_size": 7.1, "mean_absolute_difference_in_changes_between_members_as_percent_of_their_mean_size": 21.9}, "RPBE+D4 against r²SCAN+rVV10": {"on_each_member's_sign": {"agree": 2, "disagree": 0}, "on_each_pair's_order": {"agree": 1, "disagree": 0}, "mean_difference": -0.075, "mean_absolute_difference_as_percent_of_the_mean_size": 13.2, "mean_absolute_difference_in_changes_between_members_as_percent_of_their_mean_size": 58.6}}}]}